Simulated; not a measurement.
{"reaction": "[Sn(OH)₄(H₂O)₂] + H₂O₂ ⇌ [Sn(HO₂)(OH)₃(H₂O)₂] + H₂O", "what": "Exchange of hydroxide, oxide or water for H₂O₂, to give Sn(IV) with 1 × peroxide, at a net charge of 0", "ligand": {"name": "peroxide", "as_a_neutral_molecule": "H₂O₂", "SMILES_without_its_movable_protons,_and_with_its_donors_numbered": "[O-:1][O-:2]"}, "about": "An equilibrium in water at 25 °C and infinite dilution, of the sort that decides what wet etches, cleans and polishes dissolve and keep in solution. A complex here has one central atom, and is given in its lowest form found, with whatever number of bound waters that has. Ions and ligands are crossed to fill series, so many of these species would really precipitate, polymerise or react further, or form too slowly to be seen, and none of that is considered.", "series": ["Exchange of hydroxide, oxide or water for H₂O₂, to give M(IV) with 1 × peroxide, at a net charge of 0", "Exchange of hydroxide, oxide or water for L, with a charge of 0, to give Sn(IV) with 1 × L, at a net charge of 0", "Exchange of hydroxide, oxide or water for H₂O₂, to give Sn(IV) with n × peroxide, at a net charge of 0", "Exchange of hydroxide, oxide or water for H₂O₂, to give Sn(IV) with 1 × peroxide, at a net charge of q"], "method": {"solvent": "There are two models of the water, both inside a continuum. The fuller one gives each solute 12 explicit outer waters, beyond any that are bound to its centre. The other has no outer waters. The continuum has no hydrogen bonds, and hydrates small or highly charged ions too weakly, so without outer waters a reaction that neutralises charge is often too favourable by many powers of ten.", "structures": "The learned potential OrbMol-v2, with a cheap continuum and corrections from DFT, searched the number of bound waters, the donors, the protons' places, the shape and the conformation. The lowest forms were then relaxed in B3LYP-D4 by PySCF, in C-PCM water with SMD's radii, with def2-SVP on H to F, def2-TZVP on heavier atoms (less the main groups' f functions), and diffuse functions on N, chalcogens and halogens. They were ranked by their free energy in ωB97M-V, the main method, less 8 kJ/mol for each bound water, which is our estimate of its gain from outer waters. The lowest was given outer waters, as were any close second and any likely form with one or two more bound waters, which may last only among outer ones. The lowest of those was then taken, by that method and the potential's vibrations, or by DFT's own where those were in doubt. It's used in every method. The model with no outer waters uses the form from which that cluster was begun, which needn't be its own lowest. Except under its clusters, a species is described below as it is with no outer waters.", "outer_waters": "The learned potential searched about 250 arrangements of the outer waters on that form, and B3LYP-D4 relaxed the whole of the likeliest cluster in which the solute keeps its protons and ligands. Its vibrations are from one-sided differences of DFT's forces, less the potential's estimate of their anharmonic error. A solute X has the chemical potential of X(H₂O)₁₂, less that of (H₂O)₁₂ at a twelfth of the liquid's concentration. One minimum so stands for the liquid's many arrangements. Bound waters may come off as it relaxes, which leaves more than 12 outer ones, and those further ones are subtracted at water's own chemical potential. The solute's conformation isn't searched again among the waters, so it may keep an inner hydrogen bond that they would really open. A free ligand, or an ion with only water's ligands, usually has the mean of two or three independent searches. Any CCSD(T) value with outer waters is ωB97M-V's, plus what CCSD(T) changes in the reaction without them, in which each proton is for this counted as H₃O⁺ less H₂O. There is none if a species has another form among the waters.", "free_energies": "All methods share the terms for nuclear motion: a rigid rotor with B3LYP-D4's unscaled harmonic vibrations, from differences of its forces, with Grimme's free-rotor entropy for modes under about 100 cm⁻¹. Small imaginary wavenumbers, which waters' nearly free turns often give, count as real. The terms include the spin's multiplicity and the symmetry number, which for a complex and its clusters is that of its donors on the nearest ideal polyhedron, halved if it's chiral and its ligand isn't. A linear complex has the whole molecule's, if that is larger. Other forms, conformers and orbital degeneracy aren't counted. Solutes are at 1 mol/L, and water is the pure liquid.", "energies": "Final energies are single points by PySCF, in the def2-TZVPD basis with density fitting, in SMD's continuum of water at 25 °C, with SMD18's radii for Br and I and at least 2 Å for each metal. Elements past Kr have def2's scalar-relativistic core potentials, and there is no other relativity, no spin–orbit coupling and no counterpoise correction. The second continuum is C-PCM, with 1.2 times the van der Waals radii (1.32 Å for H, and at least 2.4 Å for metals) and no surface tensions. The values in a vacuum are on the same structures. There most ions with two or more negative charges don't bind their last electrons, which only the basis holds in. CCSD(T) is a composite estimate of its basis limit in a vacuum, with ωB97M-V's solvation energy added: Hartree–Fock in quadruple zeta, MP2's correlation extrapolated from triple and quadruple zeta (both by PySCF), and Psi4's DLPNO-CCSD(T) less its local MP2 in triple zeta, with its normal cut-offs, but for a tight one on pairs and looser ones on triples. The bases are jun-cc-pV(n+d)Z for H, B to F and Al to Cl, cc-pwCVnZ for the d block, and aug-cc-pwCVnZ less its highest diffuse shell for the heavier p block, with core potentials from Cu on. The d block's outer cores and the heavier p block's d shells are correlated, and other cores are frozen. On 14 small reactions of ours, the local approximation was 0.014 eV (0.6% of their mean size) from canonical CCSD(T) on average, and at most 0.04 eV (3%), and bound every complex a little too weakly.", "water": "With outer waters, a water molecule's chemical potential is the step from (H₂O)₁₂ to (H₂O)₁₃, by the means of about 16 searches of each. Without them, it's that of one molecule in the continuum, at 55.34 mol/L.", "properties": "Charges, spins and Wiberg's bond orders are of ωB97M-V's orbitals in SMD, in intrinsic atomic orbitals that are built on the free atoms' Hartree–Fock orbitals. The frontier levels are that calculation's too, where the lowest empty one is often a diffuse state, and the dipole is about the centre of mass.", "tests": "Of 464 species that were searched again with twice the starts, 13 came out over 14 kJ/mol lower with outer waters, which is 2.5 powers of ten in a constant, and 13 as much higher. The largest fall was 25 kJ/mol. Of 925 searches of outer waters on ions that had several, 1 ended over 25 kJ/mol above their middle one, or the lower of two. Such a stray is left out, but wouldn't be noticed in a complex with a ligand, which nearly always has only one. In 189 reactions with no outer waters, ωB97M-V/def2-QZVPPD was 2.9 kJ/mol from the main method on average (4.2% of their free energies' mean size). In 189 reactions with no outer waters, ωB97M-V by Psi4 was 0.9 kJ/mol from the main method on average (1.3% of their free energies' mean size).", "runs": "The runs below include those on rival forms, whose warnings needn't apply to the forms that are used."}, "results": [{"model": "with 12 outer waters", "equation": "[Sn(OH)₄(H₂O)₂] + H₂O₂ ⇌ [Sn(HO₂)(OH)₃(H₂O)₂] + H₂O", "known_error": "We found too few measured constants of this sort to check it. As a rough guide, this is the check of our binding constants. Against 553 binding constants that were measured, or follow from measured constants, ωB97M-V's values with 12 outer waters were 2.5 powers of ten off on average (50% of their mean size), with a mean error of +1.8.", "scatter": "Independent searches of one solute's outer waters scatter by about 6 kJ/mol, which here is a standard deviation of about 1.3 in the value.", "log₁₀ K of exchange": {"ωB97M-V": -0.1, "PBE0-D3(BJ)": 0.4, "r²SCAN-D4": -0.2, "CCSD(T)": -0.1}, "agreement": "The 4 methods differ in sign, and span 0.6. They share the structures and the model of the water, whose errors aren't in that spread."}, {"model": "with no outer waters", "equation": "[Sn(OH)₄(H₂O)₂] + H₂O₂ ⇌ [Sn(HO₂)(OH)₃(H₂O)₂] + H₂O", "known_error": "We found too few measured constants of this sort to check it. As a rough guide, this is the check of our binding constants. Against 553 binding constants that were measured, or follow from measured constants, ωB97M-V's values with no outer waters were 9.3 powers of ten off on average (185% of their mean size), with a mean error of +9.3.", "log₁₀ K of exchange": {"ωB97M-V": -1.3, "PBE0-D3(BJ)": -0.9, "r²SCAN-D4": -0.2, "LC-ωPBE-D3(BJ)": -1.5, "CCSD(T)": -1.3}, "agreement": "The 5 methods agree in sign, and span 1.3, or 100% of ωB97M-V's value. They share the structures and the model of the water, whose errors aren't in that spread.", "in_another_continuum": {"ωB97M-V in C-PCM": -1.1}}], "free_energy's_parts_kJ_per_mol": {"ωB97M-V energy in a vacuum": 11.4, "ωB97M-V SMD solvation": -18.6, "B3LYP-D4 nuclear motion, with spin and symmetry": 14.4, "total with no outer waters": 7.2, "ωB97M-V change to the model with outer waters": -6.7, "total with 12 outer waters": 0.5}, "species": [{"species": "[Sn(OH)₄(H₂O)₂]", "spin": "singlet", "coordination_number": 6, "shape": "distorted octahedral", "opposite_each_other": ["H₂O and OH", "H₂O and OH", "OH and OH"], "bonds_to_the_centre": [{"donor": "OH", "B3LYP-D4_lengths_Å": [2.021, 2.025, 2.031, 2.033], "ωB97M-V_bond_orders": [0.61, 0.6, 0.59, 0.59]}, {"donor": "H₂O", "B3LYP-D4_lengths_Å": [2.294, 2.31], "ωB97M-V_bond_orders": [0.26, 0.26]}], "ωB97M-V_charges_e": {"Sn": 1.96, "OH, on average": -0.58, "H₂O, on average": 0.17}, "most_positive_proton": {"on": "O", "ωB97M-V_charge_e": 0.441, "B3LYP-D4_bond_length_Å": 0.973}, "ωB97M-V_levels_eV": {"highest filled": -10.799, "lowest empty": 0.226}, "ωB97M-V_dipole_D": 6.47, "ωB97M-V_SMD_solvation_energy_kJ_per_mol": -150.7, "CCSD_T1_diagnostic": 0.0139, "B3LYP-D4_zero_point_energy_kJ_per_mol": 263.0, "symmetry_number": 2, "searched": {"relaxations by the learned potential": 264, "constitutions ranked by DFT": 7, "forms that DFT began to relax": 6}, "other_forms": [{"form": "[Sn(OH)₄(H₂O)]", "spin": "singlet", "shape": "trigonal bipyramidal", "donors": {"OH": 4, "H₂O": 1}, "free_energy_above_it_with_no_outer_waters_kJ_per_mol": {"ωB97M-V": 6.1, "PBE0-D3(BJ)": 0.9, "r²SCAN-D4": 8.9, "LC-ωPBE-D3(BJ)": 1.5}}, {"form": "[Sn(OH)₄]", "spin": "singlet", "shape": "tetrahedral", "donors": {"OH": 4}, "free_energy_above_it_with_no_outer_waters_kJ_per_mol": {"ωB97M-V": 16.1, "PBE0-D3(BJ)": 5.6, "r²SCAN-D4": 22.8, "LC-ωPBE-D3(BJ)": 7.2}}], "its_clusters_with_outer_waters": [{"hydrogen_bonds_given_to_the_outer_waters": 7, "hydrogen_bonds_taken_from_them": 8, "ωB97M-V_charge_on_them_e": -0.06, "B3LYP-D4_bonds_to_the_centre_Å": {"OH": [2.044, 2.057, 2.064, 2.069], "H₂O": [2.174, 2.203]}, "ωB97M-V_chemical_potential_less_that_with_no_outer_waters_kJ_per_mol": -13.4}, {"hydrogen_bonds_given_to_the_outer_waters": 8, "hydrogen_bonds_taken_from_them": 7, "ωB97M-V_charge_on_them_e": -0.03, "B3LYP-D4_bonds_to_the_centre_Å": {"OH": [2.028, 2.057, 2.068, 2.069], "H₂O": [2.182, 2.188]}, "ωB97M-V_chemical_potential_less_that_with_no_outer_waters_kJ_per_mol": -26.0}, {"hydrogen_bonds_given_to_the_outer_waters": 7, "hydrogen_bonds_taken_from_them": 8, "ωB97M-V_charge_on_them_e": -0.12, "B3LYP-D4_bonds_to_the_centre_Å": {"OH": [2.037, 2.054, 2.064, 2.07], "H₂O": [2.174, 2.179]}, "ωB97M-V_chemical_potential_less_that_with_no_outer_waters_kJ_per_mol": -25.1}]}, {"species": "H₂O₂", "spin": "singlet", "the_ligands'_movable_protons_are_on": {"O": 2}, "most_positive_proton": {"on": "O", "ωB97M-V_charge_e": 0.427, "B3LYP-D4_bond_length_Å": 0.975}, "ωB97M-V_most_negative_donor's_charge_e": -0.43, "ωB97M-V_levels_eV": {"highest filled": -11.226, "lowest empty": 1.436}, "ωB97M-V_dipole_D": 2.77, "ωB97M-V_SMD_solvation_energy_kJ_per_mol": -37.8, "CCSD_T1_diagnostic": 0.012, "B3LYP-D4_zero_point_energy_kJ_per_mol": 68.7, "symmetry_number": 2, "searched": {"relaxations by the learned potential": 88, "constitutions ranked by DFT": 1, "forms that DFT began to relax": 1}, "its_clusters_with_outer_waters": [{"hydrogen_bonds_given_to_the_outer_waters": 2, "hydrogen_bonds_taken_from_them": 3, "ωB97M-V_charge_on_them_e": 0.06, "ωB97M-V_chemical_potential_less_that_with_no_outer_waters_kJ_per_mol": 17.4}, {"hydrogen_bonds_given_to_the_outer_waters": 2, "hydrogen_bonds_taken_from_them": 3, "ωB97M-V_charge_on_them_e": 0.05, "ωB97M-V_chemical_potential_less_that_with_no_outer_waters_kJ_per_mol": 14.0}, {"hydrogen_bonds_given_to_the_outer_waters": 2, "hydrogen_bonds_taken_from_them": 3, "ωB97M-V_charge_on_them_e": 0.04, "ωB97M-V_chemical_potential_less_that_with_no_outer_waters_kJ_per_mol": 11.1}]}, {"species": "[Sn(HO₂)(OH)₃(H₂O)₂]", "spin": "singlet", "coordination_number": 6, "shape": "octahedral", "opposite_each_other": ["H₂O and OH", "H₂O and OH", "O of HO₂ and OH"], "bonds_to_the_centre": [{"donor": "O of HO₂", "B3LYP-D4_lengths_Å": [2.089], "ωB97M-V_bond_orders": [0.51]}, {"donor": "OH", "B3LYP-D4_lengths_Å": [2.016, 2.017, 2.023], "ωB97M-V_bond_orders": [0.62, 0.61, 0.61]}, {"donor": "H₂O", "B3LYP-D4_lengths_Å": [2.286, 2.306], "ωB97M-V_bond_orders": [0.28, 0.26]}], "ωB97M-V_charges_e": {"Sn": 1.95, "HO₂": -0.57, "H₂O, on average": 0.16, "OH, on average": -0.57}, "the_ligands'_movable_protons_are_on": {"O": 1}, "most_positive_proton": {"on": "O", "ωB97M-V_charge_e": 0.44, "B3LYP-D4_bond_length_Å": 0.973}, "ωB97M-V_levels_eV": {"highest filled": -10.111, "lowest empty": 0.241}, "ωB97M-V_dipole_D": 11.51, "ωB97M-V_SMD_solvation_energy_kJ_per_mol": -176.2, "CCSD_T1_diagnostic": 0.0148, "B3LYP-D4_zero_point_energy_kJ_per_mol": 274.8, "symmetry_number": 1, "searched": {"relaxations by the learned potential": 396, "constitutions ranked by DFT": 35, "forms that DFT began to relax": 9}, "other_forms": [{"form": "[Sn(HO₂)(OH)₃(H₂O)]", "spin": "singlet", "shape": "trigonal bipyramidal", "donors": {"O of HO₂": 1, "OH": 3, "H₂O": 1}, "the_ligands'_movable_protons_are_on": {"O": 1}, "free_energy_above_it_with_no_outer_waters_kJ_per_mol": {"ωB97M-V": 9.4, "PBE0-D3(BJ)": 6.7, "r²SCAN-D4": 14.8, "LC-ωPBE-D3(BJ)": 4.6}}], "B3LYP-D4_harmonic_wavenumbers_cm⁻¹": "30 77 85 107 116 125 128 153 160 178 180 189 196 214 263 279 292 315 428 475 483 541 548 558 626 643 782 837 850 888 933 1324 1561 1572 3438 3712 3724 3766 3784 3789 3794 3801", "B3LYP-D4_atoms_Å": "Sn 0.000 0.000 0.000; O 1.210 -1.071 -1.323; O 1.288 -0.502 -2.651; O 2.060 0.667 0.794; O 0.420 1.690 -1.480; O -1.696 -0.501 -0.981; O -0.706 1.404 1.264; O 0.057 -1.526 1.316; H 0.585 -0.972 -3.135; H 2.093 1.596 1.080; H 2.790 0.552 0.162; H 0.772 1.191 -2.257; H -0.381 2.147 -1.790; H -2.443 0.026 -0.655; H -0.807 2.264 0.827; H 0.799 -1.435 1.934", "its_clusters_with_outer_waters": [{"hydrogen_bonds_given_to_the_outer_waters": 5, "hydrogen_bonds_taken_from_them": 6, "ωB97M-V_charge_on_them_e": 0.04, "B3LYP-D4_bonds_to_the_centre_Å": {"O of HO₂": [2.088], "OH": [2.03, 2.039, 2.054], "H₂O": [2.208, 2.212]}, "ωB97M-V_chemical_potential_less_that_with_no_outer_waters_kJ_per_mol": -23.1}], "the_first_cluster's_B3LYP-D4_atoms_Å": "Sn 0.000 0.000 0.000; O 1.112 -1.326 -1.169; O 1.431 -0.853 -2.501; O 1.963 0.759 0.669; O 0.336 1.362 -1.711; O -1.795 -0.633 -0.771; O -0.886 1.529 1.000; O 0.018 -1.413 1.469; H 0.792 -1.379 -3.067; H 1.913 1.716 0.945; H 2.657 0.697 -0.065; H 0.774 0.763 -2.367; H -0.501 1.756 -2.141; H -2.538 -0.359 -0.211; H -0.254 2.240 1.220; H 0.744 -1.266 2.096; O -2.460 -0.198 -3.379; H -1.816 -0.775 -3.831; H -2.259 -0.356 -2.421; O -2.988 2.556 -0.334; H -2.220 2.211 0.200; H -3.140 3.457 -0.014; O -0.461 4.845 -3.019; H -0.961 4.001 -3.080; H -0.209 5.054 -3.931; O 3.674 0.535 -1.315; H 3.107 0.082 -1.966; H 3.848 1.435 -1.691; O -1.796 2.389 -2.756; H -2.327 2.494 -1.922; H -2.120 1.554 -3.175; O 1.405 3.318 1.244; H 1.895 3.888 1.856; H 1.484 3.726 0.348; O 4.097 3.108 -2.179; H 4.217 3.197 -3.136; H 3.200 3.482 -1.994; O 1.567 3.823 -1.426; H 0.932 4.339 -1.978; H 1.223 2.905 -1.505; O -1.672 -3.206 -1.564; H -1.084 -3.603 -0.876; H -1.801 -2.276 -1.239; O -0.080 -3.969 0.571; H 0.010 -3.042 0.920; H 0.816 -4.224 0.306; O -0.434 -2.245 -3.783; H -0.856 -2.729 -3.024; H -0.165 -2.923 -4.421; O -4.096 -4.475 -1.808; H -3.223 -4.017 -1.727; H -4.371 -4.317 -2.723"}], "run_times": ["a search by a learned potential (OrbMol-v2, with a cheap continuum), with single points by B3LYP-D4 in C-PCM water in PySCF, 4 runs (3 to 16 atoms): 18 to 136 s each on 8 vCPUs (AMD EPYC, Intel Xeon).", "relaxation of the likeliest forms by B3LYP-D4 in C-PCM water, in PySCF, 4 runs (13 to 16 atoms): 71 to 331 s each on 8 vCPUs (AMD EPYC, Intel Xeon).", "a search by a learned potential (OrbMol-v2, with a cheap continuum), with single points and forces by B3LYP-D4 in C-PCM water in PySCF, 3 runs (15 to 16 atoms): 153 to 188 s each on 8 vCPUs (AMD EPYC, Intel Xeon).", "relaxation of the likeliest forms by B3LYP-D4 in C-PCM water, in PySCF, 2 runs (3 to 4 atoms): 17 to 22 s each on 4 vCPUs (AMD EPYC).", "vibrations by B3LYP-D4 in C-PCM water, in PySCF, 4 runs (3 to 12 atoms): 5 to 327 s each on 4 vCPUs (AMD EPYC).", "def2-TZVPD single points in PySCF, in four functionals in SMD water, and in ωB97M-V also in C-PCM and a vacuum, 11 runs (3 to 16 atoms): 11 to 461 s each on 4 vCPUs (AMD EPYC, Intel Xeon).", "vibrations by B3LYP-D4 in C-PCM water, in PySCF, 3 runs (13 to 16 atoms): 141 to 181 s each on 16 vCPUs (AMD EPYC, Intel Xeon).", "a search of outer waters by a learned potential (OrbMol-v2, with a cheap continuum), 7 runs (40 to 52 atoms): 541 to 894 s each on 32 vCPUs (AMD EPYC, Intel Xeon).", "relaxation with outer waters by B3LYP-D4 in C-PCM water, in PySCF, 7 runs (40 to 52 atoms): 251 to 753 s each on 16 vCPUs (AMD EPYC).", "vibrations with outer waters by B3LYP-D4 in C-PCM water, in PySCF, 11 runs (40 to 52 atoms): 796 to 2,118 s each on 32 vCPUs (AMD EPYC, Intel Xeon).", "def2-TZVPD single points in PySCF, in three functionals in SMD water, 4 runs (51 to 52 atoms): 943 to 1,321 s each on 16 vCPUs (AMD EPYC, Intel Xeon).", "def2-TZVPD single points in PySCF, in three functionals in SMD water, 3 runs (40 atoms): 822 to 1,223 s each on 8 vCPUs (AMD EPYC)."]}